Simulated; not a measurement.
{"formula": "Sc3Co2Ru", "space_group": "P4/mmm", "property": "magnetic moments under pressure", "method": {"name": "r²SCAN, from cells of slightly less and more volume with the shape and atoms relaxed, at 0 K", "program": "dft", "known_error": "In our tests of r²SCAN on three strongly magnetic metals, the net moment's fall with pressure was within 12% of the measured one in two of them, but three times too small in YFe₂, and in 29 crystals whose d ln m/d ln V was 1 or more, another meta-GGA found no magnetic order in half, and typically differed by a factor of two in the rest."}, "notes": ["The remaining notes are on the crystal's structure and ground state.", "r²SCAN puts the magnetic metals Cr, Fe and Co too low in energy beside many of their compounds, so one that has been made can seem unstable, most of all where that element is among its competing phases.", "r²SCAN can give a metal moments that are too large, or that the real one lacks, and can choose the wrong order."], "structure": {"cell": {"a": 3.182, "c": 9.357}, "sites": [["Sc", "1a", 0, 0, 0], ["Sc", "2g", 0, 0, 0.3315], ["Co", "2h", 0.5, 0.5, 0.1625], ["Ru", "1d", 0.5, 0.5, 0.5]], "relaxed_in": "r²SCAN", "starting_structure": "a calculated one from the Alexandria database"}, "values": {"log_moment_slope_with_log_volume": 1.97, "hydrostatic_bulk_modulus_GPa": 112}, "ground_state": {"method": "r²SCAN", "program": "dft", "energy_above_hull_meV_per_atom": 9, "magnetic_order": "antiferromagnetic"}, "notes_on_the_results": {"notes": ["With 2% less and more volume (steps of 0.02 in ln V), and the shape and atoms relaxed, in the same magnetic order, the pressure changes by +2.33 and −2.14 GPa, which is a bulk modulus of 112 GPa. Each 1% of volume changes a by 0.33% and c by 0.34%.", "The integral of the spin density's size, which is 0.64 μB per atom, changes by −4.05% when squeezed and by +3.83% when stretched, so d ln m/d ln V is 1.97."]}, "run_times": {"this_property": ["r²SCAN relaxation in a fixed cell, 5 runs (12 atoms, 484 k-points, spin-polarised): from 16 s (1 step) to 33 s (3 steps) on 16 vCPUs (AMD EPYC), summing to 2.0 min."]}}